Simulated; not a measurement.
{"formula": "Ni2Ge3O8", "space_group": "C2/m", "property": "surface energy and band edges", "of": {"face": "(0 0 1)", "termination": "half a plane of Ge, with O at 0.57 Å beneath it as cut"}, "method": {"name": "r²SCAN+U (U = 2.4 eV on Ni) on a slab, with HSE06 for the band edges that are marked so", "program": "dft", "known_error": "Magnets with a gap are untested, and on ten faces of other crystals ionisation energies were on average 0.8 eV too low in r²SCAN and 0.4 eV off in HSE06, and up to 1.7 and 1.1 too low. No slab in those tests had a U."}, "notes": ["The slab was started in the crystal's magnetic order, and no other was tried at the face.", "The band edges are the crystal's own, and leave out the face's states in the gap.", "The moments are sizes, for each element's outermost atoms, however deep those lie. Each is within a sphere whose radius is about 0.4 of its atom's shortest bond, so a change in that bond at the face changes the value by that alone.", "The cut leaves half of one plane on each side, and a face that ends in a whole plane can have very different values.", "The cut breaks 21.9 Ge–O (1.85 to 1.95 Å) bonds per nm², for the two new faces together.", "With a U, the d or f electrons at a face may have several states, and no other was sought.", "The slab is bare and stoichiometric. A learned potential (PET-OMat) chose its cut and starting positions, from which r²SCAN+U relaxed it, with its middle held. A reconstruction may have been missed.", "The remaining notes are on the crystal's structure and ground state.", "In our tests on oxides of divalent Mn or Ni, the gap in r²SCAN with a U was mostly too narrow, by up to 1.8 eV.", "r²SCAN+U can choose the wrong magnetic order, or give one to a crystal that really has none."], "caution": "Some of these results are doubtful; see the notes after them.", "structure": {"cell": {"a": 9.603, "b": 5.705, "c": 4.893, "beta": 97.6}, "sites": [["Ni", "4i", 0.2898, 0, 0.9388], ["Ge", "2a", 0, 0, 0], ["Ge", "4h", 0, 0.2592, 0.5], ["O", "4i", 0.1002, 0, 0.3523], ["O", "4i", 0.3939, 0, 0.6176], ["O", "8j", 0.1152, 0.2269, 0.853]], "relaxed_in": "r²SCAN+U (U = 2.4 eV on Ni)", "starting_structure": "a calculated one from the Alexandria database", "slab": {"atoms": 130, "thickness_A": 24.2, "surface_cell": {"a": 5.7, "b": 9.6, "gamma": 90.0}}}, "values": {"surface_energy_J_per_m2": 0.56, "ionisation_energy_eV": 6.81, "electron_affinity_eV": 3.74, "ionisation_energy_hse06_eV": 7.58, "electron_affinity_hse06_eV": 3.39, "gap_at_face_eV": 2.92, "empty_surface_states_below_conduction_bottom_eV": 0.15, "tensile_surface_stress_averaged_over_directions_N_per_m": -4.9, "outer_atoms_move_out_from_slab_middle_A": {"Ge": -1.54}, "moment_within_spheres_of_topmost_atoms_μB": {"Ni": 1.67}, "their_moment_within_spheres_in_the_crystal_μB": {"Ni": 1.68}}, "ground_state": {"method": "r²SCAN+U", "program": "dft", "energy_above_hull_meV_per_atom": 78, "magnetic_order": "antiferromagnetic"}, "notes_on_the_results": {"notes": ["Relaxing forms new Ge–O bonds of 1.75 Å in place of severed ones.", "It moves Ge atoms by up to 1.8 Å, so the values are of a face that has rearranged, and may no longer end as it was cut."]}, "run_times": {"this_property": ["The learned potential PET-OMat, first guess at the structure, which DFT may not use (26 atoms): 11 s on 4 vCPUs (AMD EPYC).", "The learned potential PET-OMat, screening and relaxations of candidate slabs, 4 runs: from 68 s (at most 96 atoms, 1 face) to 7.9 min (at most 200 atoms, 8 faces) on 16 vCPUs, summing to 13 min.", "r²SCAN+U relaxation in a fixed cell (78 atoms, 6 k-points, spin-polarised, cell with vacuum, 6 steps): 6 s on one H100 GPU.", "r²SCAN+U single point (78 atoms, 12 k-points, spin-polarised, cell with vacuum): 4.0 min on 16 vCPUs (AMD EPYC).", "r²SCAN+U single point, 2 runs (26 atoms, 60 k-points, spin-polarised): 34 to 52 s each on 4 vCPUs.", "r²SCAN+U relaxation in a fixed cell, 5 runs (spin-polarised, cell with vacuum): from 35 s (52 atoms, 12 k-points, 4 steps) to 3.2 min (130 atoms, 8 k-points, 3 steps) on 16 vCPUs (AMD EPYC), summing to 8.9 min.", "r²SCAN+U single point, 9 runs (spin-polarised): from 19 s (26 atoms, 50 k-points) to 3.3 min (130 atoms, 12 k-points, cell with vacuum) on 16 vCPUs, summing to 13 min.", "r²SCAN+U single point with band energies, 3 runs (spin-polarised, cell with vacuum): from 2.0 min (78 atoms, 20 k-points, bands at 28 k-points) to 11 min (130 atoms, 12 k-points, bands at 18 k-points) on 16 vCPUs (AMD EPYC), summing to 18 min.", "r²SCAN+U single point with band energies, 2 runs (26 atoms, bands at 1 k-point, spin-polarised): 26 s (24 k-points) and 29 s (30 k-points) on 4 vCPUs (AMD EPYC).", "HSE06 single point (26 atoms, 24 k-points, spin-polarised): 40 s on 16 vCPUs (AMD EPYC).", "HSE06 single point, 3 runs (spin-polarised, cell with vacuum): from 4.1 min (52 atoms, 9 k-points) to 8.5 min (78 atoms, 6 k-points) on 16 vCPUs (AMD EPYC), summing to 20 min.", "Together these used 21 vCPU-hours and 6 s of an H100.", "These runs were for 3 cuts of its faces together."]}}